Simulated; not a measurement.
{"formula": "Au2PdSn", "space_group": "I-4m2", "property": "optical response and colour of a metal", "method": {"name": "r²SCAN", "program": "dft", "known_error": "In our tests on 21 metals, its reflectance near 633 nm missed the measured one by 4 percentage points in the median, but by 19 to 28 in copper, TiN and AuAl₂, and in an earlier test by 38 in VN."}, "notes": ["The spectrum is that of independent particles, without local fields or spin–orbit coupling. The free electrons' damping isn't calculated, but taken as 0.1 eV. The transitions between bands are smeared by 0.1 eV, and their lifetimes, which would smooth peaks and dips, are left out.", "A reflectance is a flat surface's at normal incidence, and the colour is that of its mirror reflection in daylight. They and ε are means over polarisations. The film is free-standing and has that mean ε, and the sunlight is AM1.5G. The sphere is far smaller than the wavelength, and a value for a range is a mean over photon energy.", "r²SCAN puts the filled d bands of Au too high, so any transitions from them begin too low, in a true metal by some tenths of an eV.", "The lowest plasmon is taken as the first energy at which ε₁ rises through zero with an ε₂ under 2, or under 5 if that zero is sharp."], "caution": "The crystal's structure or ground state is in some doubt; see the notes after the results.", "structure": {"cell": {"a": 4.119, "c": 8.41}, "sites": [["Au", "2a", 0, 0, 0], ["Au", "2c", 0, 0.5, 0.25], ["Pd", "2b", 0, 0, 0.5], ["Sn", "2d", 0, 0.5, 0.75]], "relaxed_in": "r²SCAN", "starting_structure": "a calculated one from the Alexandria database"}, "values": {"unscreened_plasma_energy_of_free_electrons_eV": 6.45, "least_unscreened_plasma_energy_over_polarisations_eV": 6.36, "polarisation_of_plasmon_and_onset": "none, as they are those of the mean ε", "lowest_plasmon_eV": null, "interband_onset_eV": null, "reflectance_percent": {"450 nm": 52, "550 nm": 59, "633 nm": 63, "650 nm": 64}, "permittivity_at_633_nm": {"ε1": -8.6, "ε2": 18}, "interband_ε2": {"0.5 eV": 31, "0.75 eV": 33, "1 eV": 20, "1.25 eV": 30, "1.5 eV": 27, "2 eV": 17, "3 eV": 12, "5 eV": 6.3}, "plasmonic_quality_−ε1/ε2_at_633_nm": 0.47, "colour_CIELAB": {"L*": 81, "a*": 0, "b*": 7, "C*": 7}, "sunlight_absorbed_by_an_opaque_piece_percent": 34, "daylight_through_a_10_nm_film_percent": 26, "width_of_hyperbolic_range_eV": 0.0, "absorption_of_a_small_sphere_in_water_um2_per_um3": {"400 to 700 nm": 18, "700 to 1350 nm": 4.6}, "mean_interband_ε2_from_800_to_2500_nm": 28}, "ground_state": {"method": "r²SCAN", "program": "dft", "energy_above_hull_meV_per_atom": 85, "magnetic_order": "none"}, "notes_on_the_results": {"notes": ["The free electrons' plasma energy is 6.45 eV (6.5 across c and 6.4 along c). The mean ε₁ first rises through zero at 9.94 eV, but with an ε₂ of 2.6 that is too damped to count as a plasmon. With such a loss a zero counts only if its width is under a fifth of its energy, and this one's width is 9.25 eV. The mean ε has no plasmon up to 24 eV.", "Up to 8 eV, the mean ε₂ of the transitions between bands has a local peak of 31 at 1.4 eV. It is already over 1 at 0.3 eV, the lowest energy that is looked at, so no onset is given.", "At 633 nm, depending on the polarisation, it reflects 62% across c and 66% along c, a contrast of 4 points.", "The absorption of a small sphere of it in water has no strong, clear peak between 0.5 and 5 eV, but rises to 73 μm² per μm³ by 5 eV. The sphere's plasmon needs ε₁ near −3.5 and a small ε₂.", "From 1.02 eV to 1.34 eV, ε₁ is negative for one polarisation and positive for another. But to count as hyperbolic it has to be larger in size than ε₂ in both, and no such range is 0.05 eV wide. Within that stretch it comes nearest at 1.12 eV, where ε is −25 + 24i across c and 11 + 30i along c.", "The remaining notes are on the crystal's structure and ground state.", "The crystal's relaxation moved far from the starting structure."]}, "run_times": {"this_property": ["r²SCAN single point with independent-particle optics (4 atoms, 864 k-points, 63 bands, k·p interpolation between the k-points): 48 s on 4 vCPUs (Intel Xeon)."]}}